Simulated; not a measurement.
{"series": "Zn on Mg's site in different crystals", "what_changes": "the host, in order of its band gap", "about": "These values are gathered from the members' own records, and the series may have further members that aren't given here. A pair of members is compared in the methods that have both. The methods disagree on it if two put it in opposite orders, each by more than any stated margin, and it's otherwise too close to tell if one is within that margin. Signs are counted likewise. A percentage is null where the mean size is within the margin. Agreement between methods doesn't show that they're right.", "quantities": [{"quantity": "the donor level, at which it stops being positive, in eV below the conduction-band bottom", "methods_and_checks": ["Each member is one guest atom in a supercell at one k-point, corrected for the cell's size, and usually by a larger cell in r²SCAN, which in narrow gaps has four. With VASP its structures were searched for in PBEsol and relaxed in r²SCAN, with rVV10 where that is named. The hybrids HSE06 and DD-RSH-CAM, in our DFT code, start mainly from those and from each other's, and r²SCAN's levels are set against HSE06's band edges, so the three aren't independent. Spin–orbit coupling is left out. Where an element has several sites, members may be on different ones. A value that isn't settled is left out, and the members' own records have further doubts. On 104 measured levels r²SCAN was 14% of the gap off on average, which passed our mark. It missed on 3d metals on a site and in Ge. On 105 measured levels HSE06 was 13% of the gap off on average, which passed our mark. It missed on 3d metals on a site, on interstitials and in Ge. On 98 measured levels DD-RSH-CAM was 16% of the gap off on average, which passed our mark. It missed on 3d metals on a site, on interstitials, in Ge, on single acceptors, on interstitial hydrogen and on 3d metals. The tests of the method as it's run here weren't blind: the calculation, and our rules for which values count, were refined after results on those cases had been seen, though nothing was fitted to them. In earlier blind tests against measurement, all three passed our mark on hydrogen and missed it on single donors, and r²SCAN passed it on 3d metals and missed it on single acceptors. A level in the gap is never negative, so the tally of signs says nothing here."], "members": [{"member": "Mg3CdTe4 (P-43m)", "note": "It is (+2/0) in DD-RSH-CAM. None was found in r²SCAN+rVV10 and HSE06.", "DD-RSH-CAM": 3.23}, {"member": "MgO (Fm-3m)", "note": "It rests on a trapped carrier's orbital in r²SCAN. It isn't settled in HSE06.", "r²SCAN": 5.6, "DD-RSH-CAM": 7.39}, {"member": "MgAl2O4 (Fd-3m)", "note": "None was found in r²SCAN. It isn't settled in HSE06 and DD-RSH-CAM."}, {"member": "MgF2 (P4_2/mnm)", "note": "It rests on a trapped carrier's orbital in r²SCAN. It isn't settled in HSE06.", "r²SCAN": 7.33, "DD-RSH-CAM": 11.75}], "agreement": {"margin": 0.05, "r²SCAN against DD-RSH-CAM": {"on_each_member's_sign": {"agree": 2, "disagree": 0}, "on_each_pair's_order": {"agree": 1, "disagree": 0}, "mean_difference": -3.1, "mean_absolute_difference_as_percent_of_the_mean_size": 32.4, "mean_absolute_difference_in_changes_between_members_as_percent_of_their_mean_size": 60.3}}}, {"quantity": "formation energy from the elements at 0 K, with the Fermi level in mid-gap, in eV", "methods_and_checks": ["The guest comes from its element at 0 K, and any atom that it replaces returns to its own, so no compound limits their chemical potentials. The Fermi level is in the middle of HSE06's gap, and each method has its own lowest charge there. The elements have r²SCAN's structures and magnetic orders in each method, but for weak moments and moves worth under 0.05 eV, and any change that r²SCAN found in a larger supercell is added in each. Unless it's noted otherwise, the r²SCAN and rev-vdW-DF2 values are VASP's, shifted by our DFT code's difference from it on single points in r²SCAN. The HSE06 value comes from the same code and supercells as its levels, with no dispersion forces. The rev-vdW-DF2 value comes from single points in VASP on r²SCAN's structures and spins, at each charge within 0.5 eV of the lowest in r²SCAN. HSE06's and rev-vdW-DF2's formation energies haven't been checked against measurements."], "members": [{"member": "Mg3CdTe4 (P-43m)", "r²SCAN+rVV10": 1.08, "HSE06": 0.88, "rev-vdW-DF2": 0.95}, {"member": "MgO (Fm-3m)", "r²SCAN": 2.84, "rev-vdW-DF2": 2.9}, {"member": "MgAl2O4 (Fd-3m)", "r²SCAN": 2.48, "rev-vdW-DF2": 2.5}], "agreement": {"margin": 0.1, "all methods": {"on_each_member's_sign": {"agree": 3, "disagree": 0}, "on_each_pair's_order": {"agree": 1, "disagree": 0}}, "r²SCAN against rev-vdW-DF2": {"on_each_member's_sign": {"agree": 2, "disagree": 0}, "on_each_pair's_order": {"agree": 1, "disagree": 0}, "mean_difference": -0.04, "mean_absolute_difference_as_percent_of_the_mean_size": 1.5, "mean_absolute_difference_in_changes_between_members_as_percent_of_their_mean_size": 10.0}}}]}